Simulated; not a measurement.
{"formula": "SiO2", "space_group": "C2/c", "property": "point defect", "of": {"defect": "F on O's site", "site": ["O", "8f", 0.209, 0.4617, 0.977]}, "method": {"name": "DD-RSH-CAM supercell at one k-point, with the atoms held where r²SCAN left them after a search in PBEsol, and corrected for its size", "program": "VASP 6.6.1, with our DFT code for the band gap and the permittivities, and pydefect 0.10.1 for the correction", "known_error": "Seventeen donors' levels were 0.19 eV from measured ones on average, but the six deeper than 0.1 eV were 0.4 off and the worst 1.7."}, "notes": ["Only the nearest neighbours are listed, so longer bonds may be left out.", "In our tests on nine oxides of Zn, Cd or main-group metals, DD-RSH-CAM's gap was always wider than the measured one, by 0.7 eV on average. So this gap may be too wide, and levels may lie nearer one edge or both than is given.", "The remaining notes are on the crystal's structure and ground state.", "The measured crystal that matches it was made under high pressure, and may be only metastable at normal pressure.", "A real form can lie above another if it is made at high pressure or temperature. DFT can also misrank two forms, as r²SCAN puts rutile above anatase, and hcp Co above bcc.", "The gap in r²SCAN is typically 20 to 30% too narrow, by our tests."], "caution": "Some of these results are doubtful; see the notes after them.", "structure": {"cell": {"a": 7.148, "b": 12.396, "c": 7.134, "beta": 119.56}, "sites": [["Si", "8f", 0.1822, 0.1415, 0.0725], ["Si", "8f", 0.216, 0.4081, 0.4588], ["O", "4c", 0.25, 0.25, 0], ["O", "4e", 0, 0.3659, 0.25], ["O", "8f", 0.0759, 0.1261, 0.5606], ["O", "8f", 0.209, 0.4617, 0.977], ["O", "8f", 0.2343, 0.3536, 0.6721]], "relaxed_in": "r²SCAN", "starting_structure": "a measured one from the Crystallography Open Database"}, "values": {"host_band_gap_eV": 10.51, "stable_charges": [1, 0, -1], "transition_levels": [{"charges": "+1/0", "above_valence_band_eV": 7.34, "below_conduction_band_eV": 3.17}, {"charges": "0/-1", "above_valence_band_eV": 7.74, "below_conduction_band_eV": 2.77}]}, "ground_state": {"method": "r²SCAN", "program": "our DFT code", "energy_above_hull_meV_per_atom": 14, "magnetic_order": "none"}, "notes_on_the_results": {"notes": ["Charges from +1 to −1 were calculated, in a supercell of 96 atoms whose images lie 11.3 Å apart. There, at one mean-value k-point, away from Γ, VASP relaxed 13 defect structures with PBEsol, and then, with r²SCAN, the best at each charge that the defect held. A relaxation stops, often at its first step in the second functional, once it is predicted to gain under 4 meV more in the first or 8 meV in the second, and that gain is counted. One that runs out of steps may have up to 50 meV left. The size correction (after Kumagai and Oba) uses a static permittivity of 5.0 to 5.2 by axis. Of three sites it is on the one that is lowest at a charge of +1, by 0.04 and 0.28 eV in PBEsol. Its other charges were started only there, and on another site its levels may differ. Of the five sites that O has, only three were calculated.", "VASP then ran DD-RSH-CAM on three of the defect's structures and on the perfect cell, with the atoms held. Those are the states that were stable in r²SCAN or might become so, and the hybrid hasn't tested any other charge. The valence-band top is the perfect cell's highest level, moved by r²SCAN's step from its k-point to the true top, and the gap of 10.5 eV is DD-RSH-CAM's by our DFT code. DD-RSH-CAM's share of exact exchange falls from 100% at short range to 39% at long range, which is the inverse of the crystal's electronic permittivity, and is half way between at 0.3 Å.", "As the Fermi level rises through the gap, the defect's charge goes from +1 to 0, then −1. (+1/0) lies 7.34 eV above the valence-band top and 3.17 eV below the conduction-band bottom. (0/−1) lies 7.74 eV above the valence-band top and 2.77 eV below the conduction-band bottom.", "Counting from the valence-band top, the study from r²SCAN's energies, in HSE06's gap of 7.7 eV, has (+1/0) at 5.29 eV; (0/−1) at 5.45 eV. That puts (+1/0) 2.41 eV and (0/−1) 2.25 eV below HSE06's conduction-band bottom.", "At a charge of +1, it has 2 Si at 1.77 Å, where O had 2 Si at 1.62 Å. At a charge of 0, with one unpaired electron and 50% of the atoms' spin on one Si, it has 1 Si at 1.59 Å, where O had 2 Si at 1.62 Å (of which 1 Si is now 2.78 Å away), and one Si atom has moved 0.9 Å away from the defect's site. At a charge of −1, it has 1 Si at 1.71 Å, where O had 2 Si at 1.62 Å (of which 1 Si is now 2.55 Å away), and lies 1.2 Å off the site.", "At a charge of 0, DD-RSH-CAM leaves a force of 1.0 eV/Å, net of any in the perfect cell, on an atom, so that state might gain up to some tenths of an eV by relaxing.", "The remaining notes are on the crystal's structure and ground state.", "The crystal lies 14 meV per atom above another structure of this formula, a measured one (COD 9005017) in space group P3_221."]}, "run_times": {"this_property": ["Our DFT code, r²SCAN DFPT permittivity and Born charges with their ground state (24 atoms, 40 k-points, further k-points of its own for the field's response): 45 s on 4 vCPUs (Intel Xeon Platinum 8259CL).", "Our DFT code, RPA@r²SCAN dielectric matrix at one q-point with its ground state (24 atoms, 3 k-points, 1,147 empty bands, 150 eV screening cutoff): 15 s on 16 vCPUs (AMD EPYC).", "Our DFT code, DD-RSH-CAM single point (24 atoms, 3×3×3 k-mesh): 59 s on 16 vCPUs (AMD EPYC).", "Our DFT code, DD-RSH-CAM's screened stand-in single point with band energies (24 atoms, 3×3×3 k-mesh, bands at 1 k-point): 90 s on 16 vCPUs (Intel Xeon).", "Our DFT code, r²SCAN single point (24 atoms, 40 k-points): 9 s on 4 vCPUs (Intel Xeon Platinum 8488C).", "Our DFT code, HSE06 single point with band energies (24 atoms, 3×3×3 k-mesh, bands at 1 k-point): 50 s on 16 vCPUs (Intel Xeon).", "Our DFT code, r²SCAN single point with band energies (24 atoms, 4×4×4 k-mesh, bands at 4 k-points): 15 s on 4 vCPUs (Intel Xeon 6975P-C).", "Our DFT code, r²SCAN DFPT Γ-point phonons, permittivity and Born charges with their ground state (24 atoms, 40 k-points, further k-points of its own for the field's response): 2.4 min on 4 vCPUs (Intel Xeon 6975P-C).", "pydefect, finite-size charge corrections, 14 runs: 2 to 3 s each on 4 vCPUs, summing to 30 s.", "Its runs, timed or not, include those on the perfect crystal, and the semilocal search for the defect's structures."]}}